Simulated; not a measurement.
{"formula": "ZnPt2AuO6", "space_group": "Cmmm", "property": "surface energy and work function", "of": {"face": "(0 1 0)", "termination": "half a plane of ZnAu, with 2 O at 1.32 Å beneath it as cut"}, "method": {"name": "r²SCAN on a slab", "program": "dft", "known_error": "In our r²SCAN tests, work functions were 0.2 eV too low on average and up to 0.7 (37 faces of 16 crystals), and five elements' mean surface energies within 21% of measurement; compounds' are untested."}, "notes": ["The surface stress is rough: in our test on one face of a metal, it went from 0.8 to 1.9 N/m with the mesh and the thickness.", "The cut leaves half of one plane on each side, and a face that ends in a whole plane can have very different values.", "The cut breaks 17.2 Zn–O (2.21 to 2.43 Å) and 8.6 Au–O (1.99 Å) bonds per nm², for the two new faces together.", "The slab is bare and stoichiometric. A learned potential (PET-OMat) chose its cut and starting positions, from which r²SCAN relaxed it. A reconstruction may have been missed, and no other thickness was tried.", "The values leave out spin–orbit coupling."], "values": {"surface_energy_J_per_m2": 1.29, "work_function_eV": 4.1, "tensile_surface_stress_averaged_over_directions_N_per_m": 1.7, "outer_atoms_move_out_from_slab_middle_A": {"Zn": -0.8, "Au": 0.17}}, "structure": {"cell": {"a": 7.059, "b": 10, "c": 3.295}, "sites": [["Zn", "2a", 0, 0, 0], ["Pt", "4f", 0.25, 0.25, 0.5], ["Au", "2b", 0.5, 0, 0], ["O", "4j", 0, 0.1472, 0.5], ["O", "8p", 0.211, 0.3685, 0]], "relaxed_in": "r²SCAN", "starting_structure": "a calculated one, made by putting other elements into a structure from the Materials Project or the Crystallography Open Database and relaxing it with the learned potential PET-OMat", "slab": {"atoms": 60, "thickness_A": 15.0, "surface_cell": {"a": 6.59, "b": 7.06, "gamma": 90.0}}}, "ground_state": {"method": "r²SCAN", "program": "dft", "energy_above_hull_meV_per_atom": 72, "magnetic_order": "none"}, "run_times": {"this_property": ["The learned potential PET-OMat, first guess at the structure, which DFT may not use (10 atoms): 7 s on 4 vCPUs (Intel Xeon).", "The learned potential PET-OMat, screening and relaxations of candidate slabs, 3 runs (at most 112 atoms): from 97 s (1 face) to 8.9 min (13 faces) on 16 vCPUs (AMD EPYC), summing to 13 min.", "r²SCAN relaxation in a fixed cell, 4 runs (cell with vacuum): from 34 s (30 atoms, 66 k-points, 6 steps) to 7.9 min (60 atoms, 36 k-points, 8 steps) on 16 vCPUs, summing to 10 min.", "r²SCAN single point, 8 runs: from 11 s (10 atoms, 1,536 k-points) to 2.4 min (60 atoms, 81 k-points, cell with vacuum) on 16 vCPUs, summing to 6.7 min.", "Together these used 8.0 vCPU-hours.", "These runs were for 4 cuts of its faces together."]}}